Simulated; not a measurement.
{"formula": "Cs4K2BiAs", "space_group": "P-6m2", "property": "Bader charges", "method": {"name": "r²SCAN+rVV10, with Bader's analysis of the density", "program": "our DFT code", "known_error": "In our tests on over 100 crystals, our DFT code's and VASP's mean charges of an element differed by 0.01 e in the median, and by about 0.3 e at most, in perchlorates, where our DFT code's match a calculation with all the electrons."}, "notes": ["A Bader charge is not an oxidation state: in a salt it's usually smaller, and in an alloy it also counts how the atoms share the space.", "Our own script averages the atoms' charges, and gives any maximum of the density on a bond between two like atoms of a non-metal or metalloid to those atoms.", "The values leave out spin–orbit coupling.", "The remaining notes are on the crystal's structure and ground state.", "The ground state's two gaps alone don't show whether spin–orbit coupling has inverted the bands.", "Without spin–orbit coupling, the gap in r²SCAN+rVV10 of a compound of Pb, Bi or Po can be far wider than the real one, as it is in PbTe and Bi₂Te₃.", "With spin–orbit coupling a gap in r²SCAN+rVV10 is usually too narrow, unless the bands are inverted, so it needn't be nearer the real one than the gap without."], "values": {"mean_charges_e": {"Cs": 0.61, "K": 0.7, "Bi": -1.89, "As": -1.95}, "mean_basin_volumes_Å3": {"Cs": 44.9, "K": 27.4, "Bi": 73.5, "As": 63.4}}, "structure": {"cell": {"a": 6.096, "c": 11.75}, "sites": [["Cs", "2g", 0, 0, 0.3403], ["Cs", "2h", "1/3", "2/3", 0.1739], ["K", "1e", "2/3", "1/3", 0], ["K", "1f", "2/3", "1/3", 0.5], ["Bi", "1a", 0, 0, 0], ["As", "1d", "1/3", "2/3", 0.5]], "relaxed_in": "r²SCAN+rVV10", "starting_structure": "a calculated one from the Open Quantum Materials Database"}, "ground_state": {"method": "r²SCAN+rVV10", "program": "our DFT code", "energy_above_hull_meV_per_atom": 17, "magnetic_order": "none"}, "run_times": {"this_property": ["Our DFT code, r²SCAN+rVV10 single point with Bader charges (8 atoms, 144 k-points): 20 s on 4 vCPUs (AMD EPYC)."]}}